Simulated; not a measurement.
{"formula": "Ba2Au4Ge3Si", "space_group": "P-4m2", "property": "Bader charges", "method": {"name": "r²SCAN, with Bader's analysis of the density", "program": "our DFT code", "known_error": "In our tests on over 100 crystals, our DFT code's and VASP's mean charges of an element differed by 0.01 e in the median, and by about 0.3 e at most, in perchlorates, where our DFT code's match a calculation with all the electrons."}, "notes": ["Sites are numbered by element in the order of the structure's list, and are given only where an element's atoms differ by 0.05 e or more.", "A Bader charge is not an oxidation state: in a salt it's usually smaller, and in an alloy it also counts how the atoms share the space.", "Our own script averages the atoms' charges, and gives any maximum of the density on a bond between two like atoms of a non-metal or metalloid to those atoms.", "Electrons between the atoms, as in an electride, count as an atom's unless the density has a maximum there.", "The values leave out spin–orbit coupling."], "structure": {"cell": {"a": 4.605, "c": 10.57}, "sites": [["Ba", "2g", 0, 0.5, 0.2511], ["Au", "1a", 0, 0, 0], ["Au", "1b", 0.5, 0.5, 0], ["Au", "2g", 0, 0.5, 0.6161], ["Ge", "1c", 0.5, 0.5, 0.5], ["Ge", "2g", 0, 0.5, 0.871], ["Si", "1d", 0, 0, 0.5]], "relaxed_in": "r²SCAN", "starting_structure": "a calculated one from the Alexandria database"}, "values": {"mean_charges_e": {"Ba": 1.31, "Au": -0.81, "Ge": 0.11, "Si": 0.29}, "charges_of_unlike_sites_e": {"Au1": -0.64, "Au2": -0.65, "Au3": -0.98, "Ge1": 0.2, "Ge2": 0.07}, "mean_basin_volumes_Å3": {"Ba": 24.9, "Au": 24.9, "Ge": 19.1, "Si": 17.7}}, "ground_state": {"method": "r²SCAN", "program": "our DFT code", "energy_above_hull_meV_per_atom": 43, "magnetic_order": "none"}, "run_times": {"this_property": ["Our DFT code, r²SCAN single point with Bader charges (10 atoms, 384 k-points): 44 s on 4 vCPUs (AMD EPYC)."]}}